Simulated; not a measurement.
{"material": "amorphous In₄₉Sn₃₇Si₁₄ oxide", "nominal_atomic_percent": {"In": 17.79, "O": 63.7, "Si": 5.08, "Sn": 13.43}, "how_its_cells_were_made": "The learned potential PET-MAD-S 1.6 cooled 6 melts of about 101 atoms (starting temperature 3400 to 4000 K) at 75 to 89 K/ps, with its pressure corrected to DFT's, to 45% of their starting temperature, and then to 300 K in a few ps. VASP, in r²SCAN+rVV10 without spin, then relaxed each glass's atoms and volume at 0 K. Springs kept the hot anions from pairing. So fast a quench leaves more disorder than a real glass has, and the composition may really crystallise or unmix.", "cell": "Number 5 of 6. One cell's values scatter about the glass's.", "atoms_in_the_cell": {"In": 18, "O": 65, "Si": 5, "Sn": 14}, "structure": {"method": "A learned potential's quench, last relaxed in r²SCAN+rVV10 by our DFT code.", "cubic_cell_side_angstrom": 10.944, "positions_angstrom": {"In": [[6.28, 0.08, 10.55], [9.82, 6.09, 5.38], [10.43, 3.43, 7.31], [7.91, 1.67, 5.61], [3.18, 5.46, 10.83], [6.39, 6.54, 4.27], [8.71, 6.34, 10.19], [6.46, 5.93, 1.22], [9.77, 9.37, 5.95], [4.94, 3.69, 6.09], [3.05, 2.7, 2.94], [5.73, 3.69, 9.84], [0.95, 0.08, 7.64], [0.71, 4.99, 2.37], [0.31, 7.04, 8.26], [8.39, 10.89, 2.62], [4.98, 9.38, 2.38], [1.37, 9.77, 3.82]], "O": [[0.59, 10.64, 5.61], [7.34, 9.93, 0.95], [5.34, 7.28, 2.47], [2.03, 1.57, 0.92], [4.19, 1.99, 7.06], [7.83, 8.21, 9.76], [0.92, 3.48, 9.01], [10.4, 7.85, 10.2], [4.7, 1.02, 9.48], [9.34, 1.02, 0.98], [9.78, 7.5, 6.92], [2.14, 1.02, 9.0], [8.73, 4.62, 6.63], [6.58, 10.06, 3.46], [6.31, 5.42, 6.0], [1.67, 6.15, 3.98], [8.29, 6.91, 1.26], [5.22, 5.65, 10.57], [1.11, 9.02, 8.08], [7.61, 9.16, 6.56], [9.83, 2.39, 5.48], [7.41, 6.25, 8.28], [5.86, 0.09, 5.7], [3.58, 9.88, 7.0], [10.71, 8.4, 4.27], [0.4, 7.1, 1.72], [9.34, 2.33, 8.77], [8.36, 10.68, 4.84], [2.4, 7.3, 6.58], [9.77, 0.03, 7.51], [7.32, 1.16, 7.55], [4.8, 7.6, 7.67], [10.22, 5.27, 9.26], [3.64, 3.54, 9.87], [2.1, 6.93, 9.49], [7.65, 4.56, 10.9], [6.44, 2.83, 4.76], [3.31, 4.57, 7.32], [10.62, 0.5, 3.22], [2.34, 0.88, 3.92], [7.71, 2.44, 2.51], [3.33, 3.8, 4.78], [1.6, 9.84, 1.73], [1.24, 2.19, 6.72], [4.59, 10.77, 0.98], [9.64, 9.31, 1.84], [6.44, 4.77, 2.98], [2.83, 9.42, 10.19], [3.15, 4.83, 2.02], [6.42, 3.79, 7.87], [8.29, 10.92, 9.63], [6.79, 2.11, 10.67], [4.19, 6.38, 4.77], [5.82, 9.82, 8.78], [5.04, 2.52, 2.46], [1.2, 4.99, 0.25], [3.31, 8.76, 3.8], [8.27, 7.38, 4.29], [3.01, 7.41, 1.07], [9.9, 5.52, 3.39], [0.5, 5.2, 6.52], [10.24, 3.53, 0.42], [5.82, 8.45, 5.11], [0.97, 3.14, 3.29], [0.08, 10.28, 10.63]], "Si": [[0.17, 4.25, 10.21], [6.81, 9.83, 5.14], [7.28, 5.01, 7.23], [8.71, 0.9, 8.39], [6.35, 3.13, 3.13]], "Sn": [[0.36, 0.51, 1.32], [9.63, 7.48, 2.72], [6.73, 8.18, 8.09], [3.96, 8.23, 5.72], [9.1, 9.46, 10.79], [5.13, 0.32, 7.54], [1.27, 8.34, 0.34], [3.32, 6.65, 2.9], [0.62, 1.66, 4.69], [3.02, 8.42, 8.43], [3.14, 0.42, 10.65], [2.38, 5.37, 5.7], [8.43, 2.76, 0.58], [2.69, 2.84, 8.21]]}}, "density": {"method": "The volume that VASP's r²SCAN+rVV10 gave after the learned potential's quench.", "known_error": "It was 4% from the measured density (root mean square) in 45 oxide glasses and dense films.", "g_per_cm3": 6.22}, "thermal_conductivity": {"method": "Calculated by the harmonic theory of Allen and Feldman, in r²SCAN+rVV10 without spin, by our plane-wave PAW DFT code. That relaxed the cell's atoms again at its volume, to 0.003 eV/Å, and found its force constants by perturbation theory, at 500 eV and Γ. They were interpolated to 4×4×4 wavevectors, with the long-ranged forces of the Born charges. A mode's diffusivity sums its couplings to the others by the heat flux, and we gave that sum's delta function a Gaussian's standard deviation of 1.1 meV, which is four spacings of the lower half of the modes. The modes have Bose–Einstein statistics, and the structure is frozen at every temperature. Anharmonicity, the long free paths of sound waves, any electrons' heat and a film's interfaces are left out.", "known_error": "It usually reads low, and it failed its check on films. For about 55 bulk oxide glasses at room temperature, it gave a median 0.8 of the measured value, and 0.65 to 1.1 for eight in ten. About a quarter of those were measured as diffusivities, which we multiplied by our own heat capacities. For 19 oxide and nitride films the median was 0.8 too, but that range was 0.5 to 1.6, and it predicted the changes between one laboratory's films no better than assuming none. In–Zn and In–Ga–Zn oxides read 0.45 to 0.75, and no oxide of Hf or Zr could be checked. Other temperatures are nearly unchecked, and the cold values can be much lower still, as Si₃N₄'s was at 100 K.", "at_300_k_w_per_m_k": 0.694, "along_x_y_and_z_at_300_k_w_per_m_k": [0.708, 0.656, 0.719], "by_temperature_w_per_m_k": {"100 K": 0.385, "150 K": 0.508, "200 K": 0.593, "250 K": 0.653, "300 K": 0.694, "400 K": 0.745, "500 K": 0.773, "600 K": 0.789}}, "dielectric_response": {"method": "Perturbation theory in r²SCAN+rVV10 by our DFT code, on a shifted 2×2×2 mesh, with the ions' part from the harmonic modes at Γ. One soft mode can dominate that part in a cell.", "known_error": "These weren't themselves checked against measurements. In 356 oxide cells both constants were a median 2% above those of a method in VASP, whose static constant erred by about 25% against measured oxides. That one was 1.6 to 1.8 times too high for five of nine films with much La or Zr, and only 0.4 to 0.6 of the four highest measured constants, those of Nb₂O₅, SrTa₂O₆, LaLuO₃ and a bismuth borate.", "electronic_dielectric_constant": 4.03, "static_dielectric_constant": 13.1, "mean_born_charges_e": {"In": 3.33, "O": -2.05, "Si": 3.4, "Sn": 4.01}}, "run_times": ["r²SCAN+rVV10 relaxation, perturbation theory with a field and Allen–Feldman sums in our DFT code (102 atoms): 637 s on 16 vCPUs (AMD EPYC)."]}